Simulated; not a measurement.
{"formula": "KCrV2O7", "space_group": "P2/c", "property": "magnetocrystalline anisotropy and orbital moments", "method": {"name": "r²SCAN with spin–orbit coupling, in the projected form, by second variation, without the spins' canting", "program": "dft", "known_error": "On insulators with first-row d³ or high-spin d⁵ ions in our tests, it missed the measured anisotropy by up to 0.35 meV per magnetic atom. On eight of those in the DFT code, second variation missed by up to 0.13 meV, which was half of that crystal's measured value, and gave the wrong sign for one with a tiny anisotropy. r²SCAN has no unique form for spins that can tilt. On 60 random magnets with small cells, in the DFT code but with older PAW data and coarser k-meshes, the spin–orbit part in its multicollinear form, which we trust less, differed from the projected form's by a median of 21%, and had the other sign for 6."}, "notes": ["These values belong to the calculated collinear order, which may well not be the real one, and another order would have others.", "The anisotropy is for 0 K, and includes the dipolar energy. We haven't tested the orbital moments against measurements.", "The remaining notes are on the crystal's structure and ground state.", "In our tests on oxides, the gap in r²SCAN with a U missed measured ones by 0.5 eV on average, and was about as often too wide as too narrow.", "r²SCAN+U can choose the wrong magnetic order, or give one to a crystal that really has none."], "caution": "Some of these results are doubtful; see the notes after them.", "structure": {"cell": {"a": 8.107, "b": 4.846, "c": 6.859, "beta": 101.44}, "sites": [["K", "2e", 0, 0.3966, 0.25], ["Cr", "2b", 0.5, 0.5, 0], ["V", "4g", 0.3237, 0.0023, 0.1225], ["O", "2f", 0.5, 0.7138, 0.25], ["O", "4g", 0.1424, 0.1302, 0.6195], ["O", "4g", 0.2875, 0.3223, 0.0193], ["O", "4g", 0.3842, 0.1594, 0.3869]], "relaxed_in": "r²SCAN+U (U = 1 eV on Cr and 1 eV on V)", "starting_structure": "a calculated one from the Materials Project"}, "values": {"anisotropy_constant_MJ_per_m3": 0.036, "anisotropy_energy_meV_per_magnetic_atom": 0.03, "easy_axis": "c", "hard_axis": "b", "direction_is_clear_of_the_known_error": false, "spin_magnetisation_T": 0.26, "orbital_moments_μB": {"spins along c": {"Cr": -0.024, "V": -0.001}, "spins along [1 0 0.24]": {"Cr": -0.024, "V": -0.002}}}, "ground_state": {"method": "r²SCAN+U", "program": "dft", "energy_above_hull_meV_per_atom": 2, "magnetic_order": "ferromagnetic", "kind_of_order_is_decided_in_this_method": false}, "notes_on_the_results": {"notes": ["Spin–orbit coupling is added to the collinear state by second variation. In r²SCAN the spin moments within atomic spheres are Cr 2.34, V 0.07 μB. This calculation leaves out the U, so its moments and gap differ from the ground state's. Without spin–orbit coupling, and on a rough k-mesh, the gap is about 1.4 eV.", "The easiest direction comes out as c. Spins along [1 0 0.24] cost 0.0298 meV per magnetic atom more, and along b, the hardest, 0.0620. The barrier between the first two is K = 0.0361 MJ/m³. K is less than semilocal functionals usually miss by in an insulator, so which direction is easier isn't settled.", "In meV per magnetic atom, the energy along [1 0 0.24] less that along c is made of −0.0084 from spin–orbit coupling in second variation and +0.0382 from the dipolar fields between the atoms (without a sample's shape). Half the change in each element's spin–orbit energy is K +0.0000, Cr +0.0050, V −0.0101, O −0.0035. That splits what two elements cause together equally between them, and would add up to the first part if second order were exact.", "Orbital moments are means over a site's atoms, projected on orthogonalised (Löwdin) atomic orbitals, in second variation, and positive where parallel to the atom's spin.", "The anisotropy field 2|K|/M would be 0.343 T and the hardness 0.80, but no field, magnetic hardness or energy product is given as a value, since K's sign isn't settled.", "The dipolar part is summed over the spin density of the run without spin–orbit coupling. It leaves out each atom's field on itself, taking an atom to be all the points that lie nearest to it. With touching spheres as the atoms, it would be +0.0415 meV per magnetic atom, in place of +0.0382.", "In its projected form, r²SCAN sees the spin density only along the direction that is being tested, so a tilt of the spins away from that direction has no exchange field. Symmetry lets the spins cant when they lie along some of these directions. The projected form leaves out the energy of that canting, which can exceed the whole anisotropy, and reverse its sign. Second variation in the multicollinear form, which includes canting but can also give an ion a false anisotropy, above all one of spin ½, would make the whole energy along [1 0 0.24] less that along c +0.0288 meV per magnetic atom, in place of +0.0298.", "The finest k-mesh has 400 points, with a smearing of 0.05 eV. The directions are compared by their free energies at that smearing. The PAW data and the cutoff, of 594 eV, are the defaults of the DFT code.", "The remaining notes are on the crystal's structure and ground state.", "The magnetic order is undecided, since the lowest states are too close to rank with confidence."]}, "run_times": {"this_property": ["r²SCAN single point (22 atoms, 50 k-points, spin-polarised): 97 s on 4 vCPUs (Intel Xeon).", "NumPy and SciPy, dipolar sum over the spin density: 44 s on 4 vCPUs (Intel Xeon).", "r²SCAN single point with force-theorem magnetic anisotropy, continued from the converged state, 3 runs (22 atoms, 50 k-points, spin-polarised): from 90 s to 6.2 min (400-point k-mesh for the non-self-consistent bands) on 4 vCPUs (Intel Xeon), summing to 14 min.", "Together these used 64 vCPU-minutes."]}}